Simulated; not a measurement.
{"reaction": "[GaH]2 → 2 GaH", "what": "Splitting the dimer of gallium monohydride, in the gas", "about": "Each species is calculated as one uncharged molecule in vacuum, in its lowest form found, whatever its form in a real solid, liquid or vapour. Molecules are chosen to fill series, and some have never been made.", "series": ["Splitting the dimer of MH, in the gas", "Splitting the dimer of GaZ, in the gas"], "method": {"program": "The DFT code, in Gaussian basis sets, with all electrons and scalar relativity (X2C).", "structures": "Shapes, conformers and spins were searched with the learned potential OrbMol-v2. The lowest few of each spin were then relaxed in PBE0-D3(BJ), which also gave the harmonic vibrations. That used x2c-TZVPPall on C and H, and the energies' basis on other atoms.", "energies": "Single points on those structures, each with a search for lower electronic states, in x2c-TZVPPall (quadruple zeta from K on) with added diffuse functions, and with no counterpoise correction. Open shells are unrestricted, and so is a singlet where that lowers it. Each species has the spin that is lowest in ωB97M-V, which is the main method. ωB97M(2) is a double hybrid.", "CCSD(T)": "On restricted Hartree–Fock orbitals, in x2c-TZVPPall, plus MP2's change on going to x2c-QZVPPall with added diffuse functions. Hf to Hg instead have cc-pwCVTZ-PP and cc-pwCVQZ-PP, with core potentials. The valence is correlated, with any shells just under it, and the rest is frozen. It isn't extrapolated to a complete basis.", "thermal_terms": "An ideal gas at 1 bar, of rigid rotors with PBE0-D3(BJ)'s unscaled harmonic vibrations. The entropy of modes under about 100 cm⁻¹ is damped by Grimme's formula. Only one conformer counts, so entropies and free energies of floppy molecules are rough. All the methods share these terms, and the spin–orbit shift.", "charges_and_bond_orders": "Intrinsic charges and spin populations come from the DFT code's own form of intrinsic atomic orbitals, and bond orders are Wiberg–Mayer indices in similar orbitals.", "spin_orbit_coupling": "Only degenerate radicals' first-order lowering is counted, from their PBE0 orbitals, or for a free atom from the DFT code's built-in PBE atom."}, "check_against_measurements": "This reaction counts as unchecked, as the check had too few cases like it. On 20 measured enthalpies of splitting dimers (halides of Li, Na, K, Al, Ga, In, Sn and Fe, and Al2Me6), ωB97M-V is off by a mean of 5 kJ/mol (3.1%), and passes the marks that were set beforehand.", "check_of_the_search": "Of 139 random reactions that were searched again, with 2.5 times the effort and other random starts, 0 of 263 species and 2 of 32 saddles came out over 4 kJ/mol lower. The largest fall in a barrier was 41 kJ/mol (13%). The reaction enthalpies moved by a mean of 0.1 kJ/mol (0.04%). That leaves out 1 whose repeat hadn't ended.", "products_less_reactants": {"enthalpy_at_298_K_kJ_per_mol": {"ωB97M-V": 108.0, "PBE0-D3(BJ)": 129.1, "r²SCAN-D4": 137.0, "ωB97M(2)": 111.8, "CCSD(T)": 112.0}, "agreement": "The 5 values agree on its sign. They span 29 kJ/mol, or 27% of ωB97M-V's.", "its_parts_kJ_per_mol": {"ωB97M-V electronic energy": 111.8, "spin–orbit shift": 0.0, "PBE0-D3(BJ) zero-point energy": -8.0, "heating to 298 K": 4.2}, "PBE0-D3(BJ)_entropy_at_298_K_J_per_mol_K": 121, "ωB97M-V_Gibbs_energy_at_1_bar_kJ_per_mol": {"298 K": 72, "500 K": 47, "700 K": 23}, "D3(BJ)_dispersion's_part_of_PBE0's_value_kJ_per_mol": 4.3}, "ceilings_on_the_rate": {"method": "A rough ceiling, as no path was searched: the equilibrium constant, times the rate at which the two products would rejoin if every collision of hard spheres 5 Å across did so, and at most kT/h. A barrier to rejoining, a change of spin or the need to line up makes the real rate lower, perhaps by powers of ten. It's the forward rate alone, in the high-pressure limit, so a small molecule at a reactor's pressure can be far slower, and a surface far faster. The rates aren't checked against measurements, and an error of 10 kJ/mol changes one 8-fold at 300 °C. The methods share their entropies, whose error can be tenfold too, and isn't in the spread.", "200 °C": {"log10_of_the_rate_per_s": {"ωB97M-V": 3.9, "PBE0-D3(BJ)": 1.6, "r²SCAN-D4": 0.7, "ωB97M(2)": 3.5, "CCSD(T)": 3.5}, "spread_across_methods_in_powers_of_ten": 3.2, "in_ωB97M-V": {"set_by": "the products' parting", "ΔH_kJ_per_mol": 108, "log10_of_the_prefactor_of_exp(−ΔH/RT)_per_s": 15.8}}, "300 °C": {"log10_of_the_rate_per_s": {"ωB97M-V": 6.0, "PBE0-D3(BJ)": 4.0, "r²SCAN-D4": 3.3, "ωB97M(2)": 5.6, "CCSD(T)": 5.6}, "spread_across_methods_in_powers_of_ten": 2.6, "in_ωB97M-V": {"set_by": "the products' parting", "ΔH_kJ_per_mol": 107, "log10_of_the_prefactor_of_exp(−ΔH/RT)_per_s": 15.8}}, "400 °C": {"log10_of_the_rate_per_s": {"ωB97M-V": 7.4, "PBE0-D3(BJ)": 5.7, "r²SCAN-D4": 5.1, "ωB97M(2)": 7.1, "CCSD(T)": 7.1}, "spread_across_methods_in_powers_of_ten": 2.3, "in_ωB97M-V": {"set_by": "the products' parting", "ΔH_kJ_per_mol": 107, "log10_of_the_prefactor_of_exp(−ΔH/RT)_per_s": 15.7}}}, "species": [{"species": "[GaH]2", "name": "gallium monohydride dimer", "formula": "H2Ga2", "spin": "singlet", "starts_relaxed": {"by the learned potential": 48, "by DFT, until clearly higher": 3}, "in_PBE0-D3(BJ)": {"bonds_to_the_centre": [{"ligand": "H", "count": 2, "binds": "bridging", "distances_Å": {"Ga–H": [1.865, 1.866]}, "sum_of_those_bonds'_orders": 0.95, "ligand's_intrinsic_charge_e": -0.17}], "angles_degrees": {"H–Ga–H": [72]}, "distance_between_the_centres_Å": 3.014, "bond_order_between_the_centres": 0.4, "centre's_charge_e": {"intrinsic": 0.17, "Bader": 0.5}, "dipole_moment_D": 0.0, "highest_filled_level_eV": -5.62, "orbital_gap_eV": 3.2, "zero_point_energy_kJ_per_mol": 26.8, "entropy_at_298_K_J_per_mol_K": 278, "strongest_harmonic_infrared_bands_[cm⁻¹,km/mol]": [[247, 24], [911, 206], [960, 3], [985, 1957]], "atoms_Å": "Ga 0.000 0.000 0.000; H 0.831 -0.129 1.664; Ga -0.228 -1.218 2.747; H -1.060 -1.086 1.083"}}, {"species": "GaH", "name": "gallium monohydride", "formula": "HGa", "spin": "singlet", "spins_tried": ["singlet", "triplet"], "starts_relaxed": {"by the learned potential": 14, "by DFT, until clearly higher": 2}, "in_PBE0-D3(BJ)": {"bonds_to_the_centre": [{"ligand": "H", "count": 1, "distances_Å": {"Ga–H": 1.674}, "bond_order": 0.96, "relaxed_force_constant_N_per_m": 145, "ligand's_intrinsic_charge_e": -0.2}], "centre's_charge_e": {"intrinsic": 0.2, "Bader": 0.51}, "dipole_moment_D": 0.47, "highest_filled_level_eV": -5.97, "orbital_gap_eV": 4.27, "zero_point_energy_kJ_per_mol": 9.4, "entropy_at_298_K_J_per_mol_K": 200, "strongest_harmonic_infrared_bands_[cm⁻¹,km/mol]": [[1572, 852]], "atoms_Å": "Ga 0.000 0.000 0.000; H -1.279 0.527 0.943"}}], "notes_on_the_results": {"remarks": ["The dimer is bridged by 2 H."]}, "run_times": ["search over shapes, conformers and spins, with the learned potential OrbMol-v2, 2 runs (2 to 4 atoms): 13 to 25 s each on 4 vCPUs (AMD EPYC, Intel Xeon).", "PBE0-D3(BJ) relaxations and vibrations, in the DFT code, 2 runs (2 to 4 atoms): 22 to 82 s each on 4 vCPUs (AMD EPYC).", "single points in four functionals, with PBE0's charges and bond orders, in the DFT code, 2 runs (2 to 4 atoms): 22 to 48 s each on 4 vCPUs (AMD EPYC).", "CCSD(T) in a triple-zeta basis, and MP2 in a quadruple-zeta one, in the DFT code (4 atoms): 12 s on 8 vCPUs (AMD EPYC).", "CCSD(T) in a triple-zeta basis, and MP2 in a quadruple-zeta one, in the DFT code (2 atoms): 5 s on 4 vCPUs (AMD EPYC)."]}